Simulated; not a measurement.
{"formula": "CrNbS4", "space_group": "P2/m", "property": "electric field gradients and quadrupole couplings", "method": {"name": "r²SCAN+rVV10", "program": "dft", "known_error": "In our tests on 74 crystals, none a known magnet or with a U, 83 quadrupole couplings lay typically 10% from the measured ones, but small ones can be far off, and in four salts with nearly degenerate d orbitals Fe's Mössbauer splittings were mostly 1.6 to 3 times too large."}, "notes": ["The gradients are for atoms at rest. Vzz is the tensor's principal value of largest size. A coupling is the size of eQVzz/h, for the isotope's tabulated quadrupole moment Q (Stone, IAEA, INDC(NDS)-0833, 2021). A site's number counts its element's sites in the structure's order.", "The gradients are those of the magnetic state, whose order, uneven filling of the orbitals or slight distortion can give a site a gradient or an asymmetry that the structure's symmetry forbids. Where it makes a site's atoms differ, the largest is given. An NQR line leaves out the hyperfine field of that order, which would split it.", "The remaining notes are on the crystal's structure and ground state.", "r²SCAN+rVV10 can give a metal moments that are too large, or that the real one lacks, and can choose the wrong order."], "caution": "Some of these results are doubtful; see the notes after them.", "structure": {"cell": {"a": 5.793, "b": 3.43, "c": 6.242, "beta": 107.99}, "sites": [["Cr", "1a", 0, 0, 0], ["Nb", "1e", 0.5, 0.5, 0], ["S", "2m", 0.2465, 0, 0.7543], ["S", "2n", 0.2368, 0.5, 0.2369]], "relaxed_in": "r²SCAN+rVV10", "starting_structure": "a calculated one from the Alexandria database"}, "values": {"sites": {"Cr": {"Vzz_1e21_V_per_m2": 2.68, "asymmetry": 0.79, "isotope": "53Cr", "quadrupole_coupling_size_MHz": 9.72, "highest_NQR_line_MHz": 5.34}, "Nb": {"Vzz_1e21_V_per_m2": -5.07, "asymmetry": 0.99, "isotope": "93Nb", "quadrupole_coupling_size_MHz": 39.3, "highest_NQR_line_MHz": 5.99}, "S1": {"Vzz_1e21_V_per_m2": 2.63, "asymmetry": 0.76, "isotope": "33S", "quadrupole_coupling_size_MHz": 4.41, "highest_NQR_line_MHz": 2.4}, "S2": {"Vzz_1e21_V_per_m2": -4.63, "asymmetry": 0.48, "isotope": "33S", "quadrupole_coupling_size_MHz": 7.77, "highest_NQR_line_MHz": 4.03}}}, "ground_state": {"method": "r²SCAN+rVV10", "program": "dft", "energy_above_hull_meV_per_atom": 53, "magnetic_order": "antiferromagnetic"}, "notes_on_the_results": {"notes": ["By Löwdin's projections, Nb's d orbitals hold 3.79 electrons, and dxy + dx²−y² − (dxz + dyz)/2 − dz² is −0.02, with z along the axis of Vzz. These counts move charge from anions to cations, so they compare only between sites with like neighbours, and to about 0.03 electron. A positive imbalance makes Vzz more positive, but uneven p orbitals, which aren't counted, often outweigh it.", "At Cr, S1 and S2, a coarser mesh of k-points may change the gradient by up to a quarter, or by 0.04 × 10²¹ V/m² where it is small.", "Where the asymmetry is near 1, Vzz's sign and axis say little.", "The remaining notes are on the crystal's structure and ground state.", "The ground state's bands, in r²SCAN+rVV10, touch or overlap only slightly, and that functional can close a real gap."]}, "run_times": {"this_property": ["r²SCAN+rVV10 single point with electric field gradients, 2 runs (12 atoms, spin-polarised): 14 s (378 k-points) and 27 s (770 k-points) on 16 vCPUs.", "r²SCAN+rVV10 single point (12 atoms, 384 k-points, spin-polarised): 16 s on 16 vCPUs (AMD EPYC).", "Together these used 15 vCPU-minutes."]}}